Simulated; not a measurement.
{"formula": "AgInO2", "space_group": "R-3m", "property": "relaxed structure and ground state", "method": {"name": "MS2", "program": "VASP 6.6.1", "in_general": "The crystal is relaxed with density functional theory in VASP, a plane-wave PAW code, using MS2, a meta-GGA functional, with spin. DFT starts from a learned potential's guess (PET-MAD or PET-OMat) where that lies near the starting structure, and from the starting structure too where the guess goes far. A few collinear magnetic orders are tried wherever a moment survives, and the relaxation keeps the starting symmetry unless such an order lowers it. All this is at 0 K, for perfectly ordered crystals, without zero-point energy, spin–orbit coupling, a Hubbard U or long-range dispersion forces. VASP gives the energies, forces and stresses, and our own optimiser moves the atoms and the cell, with the stress corrected for the finite cutoff. In our tests, runs on one structure settled in states up to 0.17 eV per atom apart, and volumes were up to 8% too small."}, "values": {"volume_Å3_per_atom": 14.71, "density_g_per_cm3": 7.19, "formation_energy_eV_per_atom": -1.064, "band_gap_eV": 0.3, "least_direct_gap_eV": 1.24, "magnetic_order": "none"}, "structure": {"cell": {"a": 3.283, "c": 18.918}, "sites": [["Ag", "3a", 0, 0, 0], ["In", "3b", 0, 0, 0.5], ["O", "6c", 0, 0, 0.1098]], "relaxed_in": "MS2", "starting_structure": "a measured one from the Crystallography Open Database", "before_relaxation": {"space_group": "R-3m", "cell": {"a": 3.277, "c": 18.878}, "sites": [["Ag", "3a", 0, 0, 0], ["In", "3b", 0, 0, 0.5], ["O", "6c", 0, 0, 0.11]]}}, "measured": ["Measured at an unlisted temperature: a = 3.277 Å and c = 18.878 Å (Köhler and Jansen, Journal of Solid State Chemistry, 1987; COD 1509397). The relaxed volume is 0.6% larger. In the measured cell, the relaxed fractional coordinates put every atom within 0.01 Å of its measured place."], "notes_on_the_results": {"notes": ["Relaxed AgInO₂: space group R-3m, 4 atoms in the primitive cell, 14.71 Å³ per atom, 7.19 g/cm³", "Neighbours: Ag has 2 O at 2.08 Å (180° apart). In has 6 O at 2.18 Å [InO₆ octahedron, angles 82 to 98°]. O has 1 Ag at 2.08 Å and 3 In at 2.18 Å. The shortest Ag–Ag distance is 3.28 Å, In–In 3.28 Å and Ag–In 3.68 Å.", "Formation energy: −1.064 eV per atom, from fcc Ag (space group Fm-3m), tetragonal In (space group I4/mmm) and O₂ molecules.", "Magnetism: no moments. No lower state came from starting with parallel or opposed spins.", "Band gap (MS2): 0.30 eV, indirect, from the zone-boundary point k = (0, 0.5, 1) to Γ. The least direct gap is 1.24 eV, at Γ. Here k is in the reciprocal axes of the conventional cell."]}, "run_times": {"this_calculation": ["VASP, MS2 single point, 6 runs: from 33 s (4 atoms, 200 k-points, light settings) to 3.1 min (8 atoms, 100 k-points, spin-polarised, light settings) on 4 vCPUs (AMD EPYC), summing to 7.2 min.", "The learned potential PET-OMat, finite-difference Hessian to precondition DFT's relaxation (4 atoms): 8 s on 4 vCPUs (AMD EPYC).", "VASP, MS2 relaxation (4 atoms, 196 k-points, 3 steps): 97 s on 4 vCPUs (AMD EPYC).", "VASP, MS2 single point with band energies (4 atoms, 400 k-points, bands at 247 k-points): 3.9 min on 4 vCPUs (Intel Xeon).", "Together these used 52 vCPU-minutes."]}}